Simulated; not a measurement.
{"formula": "CuAmOTe", "space_group": "P4/nmm", "property": "electric field gradients and quadrupole couplings", "method": {"name": "r²SCAN", "program": "dft", "known_error": "In our tests on 74 crystals, none a known magnet or with a U, 83 quadrupole couplings lay typically 10% from the measured ones, but small ones can be far off, and in four salts with nearly degenerate d orbitals Fe's Mössbauer splittings were mostly 1.6 to 3 times too large."}, "notes": ["The gradients are for atoms at rest. Vzz is the tensor's principal value of largest size. A coupling is the size of eQVzz/h, for the isotope's tabulated quadrupole moment Q (Stone, IAEA, INDC(NDS)-0833, 2021).", "Spin–orbit coupling is left out, which can move the gradients at and beside Am and Te. In our tests it moved some heavy elements' by next to nothing, and Bi's in Bi₂Se₃ by over half.", "The gradients are those of the magnetic state, whose order, uneven filling of the orbitals or slight distortion can give a site a gradient or an asymmetry that the structure's symmetry forbids. Where it makes a site's atoms differ, the largest is given. An NQR line leaves out the hyperfine field of that order, which would split it.", "The remaining notes are on the crystal's structure and ground state.", "Nearly all the compounds of Am from which the hull is built are copies of like elements' compounds, so a missing competing phase is likelier than usual.", "A partly filled 5f shell has several states in r²SCAN, and a calculation can end in one that is up to 0.1 eV per atom above the lowest, with another gap and another ranking of the magnetic orders. In our tests, r²SCAN's volumes for metals with moments on americium ran from 4 to 15% too large. In our tests against measurement, r²SCAN bound trivalent americium too weakly, by about 0.8 eV for each Am atom, and tetravalent by 0.4. So it can make americium divalent where it really isn't.", "The ground state's moments on americium are the spins alone, without the orbital moments that spin–orbit coupling brings. In trivalent americium, the usual kind, the orbital moment cancels the spin, so americium may really have no moment.", "DFT can miss strong correlation in the 5f bands of americium, so the real states at the Fermi level may be quite different.", "r²SCAN can give a metal moments that are too large, or that the real one lacks, and can choose the wrong order."], "caution": "Some of these results are doubtful; see the notes after them.", "values": {"sites": {"Cu": {"Vzz_1e21_V_per_m2": 0.16, "asymmetry": 0.0, "Vzz_axis": "along c", "isotope": "63Cu", "quadrupole_coupling_size_MHz": 0.86, "highest_NQR_line_MHz": 0.43}, "Am": {"Vzz_1e21_V_per_m2": null}, "O": {"Vzz_1e21_V_per_m2": -0.94, "asymmetry": 0.0, "isotope": "17O", "quadrupole_coupling_size_MHz": 0.585, "highest_NQR_line_MHz": 0.175}, "Te": {"Vzz_1e21_V_per_m2": 0.45, "asymmetry": 0.0}}}, "structure": {"origin_choice": 2, "cell": {"a": 4.049, "c": 9.613}, "sites": [["Cu", "2a", 0.75, 0.25, 0], ["Am", "2c", 0.25, 0.25, 0.3786], ["O", "2b", 0.75, 0.25, 0.5], ["Te", "2c", 0.25, 0.25, 0.825]], "relaxed_in": "r²SCAN", "starting_structure": "a guess, made by putting other elements into another crystal's structure, with its cell estimated from like compounds, by learned potentials and a fit to DFT's volumes"}, "ground_state": {"method": "r²SCAN", "program": "dft", "energy_above_hull_meV_per_atom": 10, "magnetic_order": "ferromagnetic"}, "notes_on_the_results": {"notes": ["In 10²¹ V/m², Vzz comes out as +30.5 (asymmetry 0.00) at Am. That isn't given as a value, since the f shell may be partly filled, and this calculation can't be relied on for which of its orbitals are filled.", "By Löwdin's projections, Cu's d orbitals hold 9.83 electrons, and dxy + dx²−y² − (dxz + dyz)/2 − dz² is +0.02, with z along the axis of Vzz. These counts move charge from anions to cations, so they compare only between sites with like neighbours, and to about 0.03 electron. A positive imbalance makes Vzz more positive, but uneven p orbitals, which aren't counted, often outweigh it.", "At O and Te, a coarser mesh of k-points may change the gradient by up to a quarter, or by 0.04 × 10²¹ V/m² where it is small.", "The remaining notes are on the crystal's structure and ground state.", "Spin–orbit coupling takes the ground state's density of states at the Fermi level from 0.53 to 0.72 per eV per atom. So large a change may come from a sharp peak, and is then unreliable."]}, "run_times": {"this_property": ["r²SCAN single point with electric field gradients, 2 runs (8 atoms, spin-polarised): 82 s (1,210 k-points) and 1.7 min (2,352 k-points) on 16 vCPUs (Intel Xeon).", "r²SCAN single point (8 atoms, 576 k-points, spin-polarised): 76 s on 4 vCPUs (AMD EPYC).", "Together these used 54 vCPU-minutes."]}}